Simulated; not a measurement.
{"formula": "CsRb2TlCl4", "space_group": "P2/m", "property": "orbital make-up of the electronic states", "method": {"name": "r²SCAN+rVV10, with Löwdin's projections of the states", "program": "our DFT code", "known_error": "In our tests on 61 crystals, our DFT code and VASP agreed within 0.05 eV on a centre and 1 point on a share nine times in ten, but another choice of orbitals often changes a share by 10 to 60% of itself, and typically moves a centre by 0.1 eV, or by 0.3 for an early metal's d and 0.7 for a metal's p."}, "notes": ["Our DFT code projects the states on free atoms' orbitals, made orthogonal by Löwdin's method, and our own script averages over energy, so counts and shares are approximate.", "A shell's centre is the mean energy of the middle 80% of its filled states, over all its element's atoms, and its marks are the means around their 10% and 90% points. Its count includes its share of the bonds, so a formally empty shell has one too.", "Energies are from the valence-band top, and states are counted down to −17 eV. A shell may have gaps between its marks, so its centre is a mean and needn't be a level. Weight in a distant band can pull a mark far out, and the centre too.", "The shares of the highest filled and the lowest empty state are means over any states that are degenerate with them. Those within 0.3 eV can differ, since a flatter band nearby can outweigh that state.", "The rest of the states lies in shells that aren't named, such as most elements' outer s, or in no orbital, as between the atoms. Most metals' empty p shells aren't projected on, so their neighbours' counts and shares take in part of that weight.", "The empty d shell of Cs isn't projected on, so the other atoms' shares take in part of that weight.", "These states are calculated without spin–orbit coupling, which would split Cs 5p, Rb 4p and Tl 6p.", "The remaining notes are on the crystal's structure and ground state.", "Without spin–orbit coupling, the gap in r²SCAN+rVV10 of a halide of Tl or Pb is typically about 10% too narrow.", "With spin–orbit coupling a gap in r²SCAN+rVV10 is usually too narrow, so it needn't be nearer the real one than the gap without."], "structure": {"cell": {"a": 8.059, "b": 4.658, "c": 8.1, "beta": 109.34}, "sites": [["Cs", "1a", 0, 0, 0], ["Rb", "1f", 0, 0.5, 0.5], ["Rb", "1g", 0.5, 0, 0.5], ["Tl", "1e", 0.5, 0.5, 0], ["Cl", "2m", 0.2591, 0, 0.7478], ["Cl", "2n", 0.2641, 0.5, 0.2594]], "relaxed_in": "r²SCAN+rVV10", "starting_structure": "a calculated one from the Alexandria database"}, "values": {"filled_shells": {"Cs 5p": {"electrons_per_atom": 6.0, "centre_eV": -6.32, "lower_mark_eV": -6.4, "upper_mark_eV": -5.9}, "Rb 4p": {"electrons_per_atom": 6.0, "centre_eV": -8.85, "lower_mark_eV": -9.1, "upper_mark_eV": -8.6}, "Tl 6s": {"electrons_per_atom": 1.9, "centre_eV": -2.93, "lower_mark_eV": -3.7, "upper_mark_eV": -0.1}, "Tl 6p": {"electrons_per_atom": 0.7, "centre_eV": null, "lower_mark_eV": null, "upper_mark_eV": -1.2}, "Cl 3p": {"electrons_per_atom": 5.7, "centre_eV": -1.05, "lower_mark_eV": -1.6, "upper_mark_eV": -0.6}}, "shares_within_0.3_eV_of_the_valence_band_top_percent": {"Cl 3p": 72, "Tl 6s": 25, "the rest": 3}, "shares_within_0.3_eV_of_the_conduction_band_bottom_percent": {"Tl 6p": 64, "Cl 3p": 5, "the rest": 31}, "shares_of_the_highest_filled_state_percent": {"Cl 3p": 72, "Tl 6s": 26, "the rest": 2}, "shares_of_the_lowest_empty_state_percent": {"Tl 6p": 60, "Cl 3p": 4, "the rest": 36}}, "ground_state": {"method": "r²SCAN+rVV10", "program": "our DFT code", "energy_above_hull_meV_per_atom": 31, "magnetic_order": "none"}, "notes_on_the_results": {"notes": ["Part of Tl 6p lies far down, among the s bands, which pull its lower mark down to −13.3 eV, and can pull its centre too, which comes out at −3.37 eV, so neither is given as a value.", "The highest energy at which Cs 5p holds most of the states is −6.19 eV, and the next band begins 2.40 eV above that. The highest energy at which Rb 4p holds most of the states is −8.59 eV, and the next band begins 2.10 eV above that."]}, "run_times": {"this_property": ["Our DFT code, r²SCAN+rVV10 single point with density of states (8 atoms, 96 k-points, 768-point k-mesh for the density of states): 41 s on 16 vCPUs (Intel Xeon)."]}}